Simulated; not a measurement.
{"material": "amorphous Be₀.₉Ti₀.₁O₁.₁ on monolayer WSe₂", "family": "amorphous insulators on monolayer channels", "design": {"channel": "WSe2", "host": "Be", "guest": "Ti", "share": 0.1, "nitrogen": 0}, "what": "one periodic stack of amorphous Be₀.₉Ti₀.₁O₁.₁ and monolayer WSe₂, with two interfaces", "formula": "Be72Ti8W12H8O92Se24", "method": "A stack is periodic, with one perfect trigonal prismatic sheet of 12 formula units between the two faces of a film of the insulator. The film was melted and quenched alone by the learned potential PET-MAD, with every mass set to 25 u, and four hydrogens on each face, which extra anions balance (two H₂O in an oxide). Restraints kept it within 21 Å, the anions apart, and each hydrogen on an anion near its face. That potential, with D3's dispersion, laid the sheet on the film and set the stack's height. Then r²SCAN+rVV10 relaxed its atoms for up to about eight steps at Γ, and r²SCAN at one other k-point lined up the sheet and the film's middle by the potentials at their atoms. The insulator's edges are medians over 6 cells of the glass alone, which PET-MAD quenched and r²SCAN relaxed. They are from PBE0 with 1/ε∞ of exact exchange, in one snapshot of PET-MAD's zero-point and 300 K vibrations. The sheet is cut from the 2H crystal, as r²SCAN+rVV10 relaxes that. Its edges are the free sheet's in HSE06, each moved as spin–orbit coupling moves r²SCAN's. The code is our DFT code, but for the crystal, the spin–orbit shifts and the glass's ε∞, which are VASP's.", "check_against_measurements": {"summary": "This method failed its check, against 20 barriers for holes by photoemission on MoS₂ and WS₂ of one or more layers. A change of insulator was 1.31 eV off (root mean square), where 0.5 was allowed and predicting no change gives 1.28. The values were 1.0 eV off, and the worst, one each of TiO₂ and ZnO, 2.5 eV. Three changes of channel on silica were 0.95 eV off, against 0.57. Six conduction edges by internal photoemission were from 0.4 eV too low to 1.4 eV too high. These figures are from before hydrogen was tethered to the anions in the melt. The channel's gap, which the barrier for electrons subtracts, is unchecked, as are the density, the permittivity and the bonds.", "properties": {}}, "caveats": ["The barriers rest on the dipoles of the film's faces, which the potential and the assumed amount of hydrogen set, and the standard errors leave that out. The potential feels no long-range field, and nothing keeps a film unpolarised. So a stack's barriers are for the film's middle, between faces whose own can differ by 2 eV. An insulator that is grown on a sheet may meet it quite differently, and its screening of the sheet's gap isn't included.", "A stack has a gap if r²SCAN gives it over 0.3 eV at its one k-point. The others are averaged in, and the mean is unsound if they are the majority.", "By our own rule, a cell is partly crystallised if its cations' strongest Bragg peak is over half a perfect crystal's. Glassy ones have 0.15 to 0.4 of it, and some lie between.", "The hybrid's gaps of these glasses can miss those of real films by about 2 eV either way. Silica's is 9.9 eV against a measured 8.9 (Afanas'ev and Stesmans, 2000).", "The quick quench leaves defects in some films, such as molecules of water, or silicon with under four anions."], "this_stack": {"electron_barrier_ev": 2.057, "hole_barrier_ev": 2.859, "r2scan_gap_at_one_k_point_ev": 2.284}, "mean_of_all_stacks": {"electron_barrier_ev": 1.904, "hole_barrier_ev": 3.011, "percent_with_a_gap": 100.0}, "partly_crystallised": false, "strongest_bragg_peak_of_the_cations": 0.176, "closest_pair_across_without_hydrogen": {"atoms": "Se–O", "angstrom": 3.01}, "hydrogens_on_no_anion": 0, "oxygens_with_two_or_more_hydrogens": 0, "quench_ps": 15.0, "structure_from_learned_potential": {"lattice_angstrom": [[11.424, 0.0, 0.0], [-5.712, 9.894, 0.0], [0.0, 0.0, 23.075]], "sites_fractional": [["W", 0.1873, 0.6781, 0.0764], ["Se", 0.854, 0.3448, 0.0033], ["Se", 0.853, 0.3454, 0.1479], ["W", 0.3553, 0.0114, 0.0775], ["Se", 0.0212, 0.6786, 0.0039], ["Se", 0.0204, 0.6772, 0.1478], ["W", 0.1884, 0.1787, 0.0771], ["Se", 0.8552, 0.8453, 0.0045], ["Se", 0.8538, 0.8458, 0.1474], ["W", 0.3536, 0.5111, 0.0768], ["Se", 0.0225, 0.1792, 0.0047], ["Se", 0.02, 0.1785, 0.1483], ["W", 0.5202, 0.8452, 0.0763], ["Se", 0.1868, 0.5108, 0.0049], ["Se", 0.1864, 0.511, 0.1487], ["W", 0.5197, 0.3442, 0.0761], ["Se", 0.1905, 0.0124, 0.0062], ["Se", 0.1873, 0.0111, 0.1492], ["W", 0.6867, 0.678, 0.0759], ["Se", 0.3534, 0.3449, 0.0042], ["Se", 0.3548, 0.3453, 0.1489], ["W", 0.8539, 0.0128, 0.0758], ["Se", 0.5199, 0.6782, 0.0049], ["Se", 0.5208, 0.6786, 0.1484], ["W", 0.687, 0.1787, 0.0755], ["Se", 0.3538, 0.845, 0.0045], ["Se", 0.3538, 0.8438, 0.1491], ["W", 0.8538, 0.5114, 0.0755], ["Se", 0.5192, 0.1772, 0.0039], ["Se", 0.522, 0.1794, 0.1487], ["W", 0.022, 0.845, 0.0765], ["Se", 0.6862, 0.511, 0.0037], ["Se", 0.6871, 0.5115, 0.1472], ["W", 0.0196, 0.3448, 0.0764], ["Se", 0.6867, 0.0111, 0.0035], ["Se", 0.6873, 0.0131, 0.1474], ["Be", 0.9127, 0.1043, 0.7905], ["O", 0.808, 0.5894, 0.3824], ["Be", 0.708, 0.1502, 0.815], ["O", 0.181, 0.5011, 0.7955], ["O", 0.6407, 0.4536, 0.4734], ["O", 0.5233, 0.7821, 0.3549], ["Be", 0.8744, 0.8497, 0.7911], ["O", 0.8289, 0.402, 0.5968], ["Be", 0.5283, 0.6439, 0.3579], ["O", 0.5101, 0.168, 0.4508], ["O", 0.8606, 0.0221, 0.5808], ["O", 0.4961, 0.0429, 0.6335], ["O", 0.931, 0.127, 0.861], ["O", 0.0979, 0.5699, 0.6956], ["Be", 0.4813, 0.0237, 0.6977], ["Be", 0.7301, 0.9969, 0.5504], ["O", 0.133, 0.4075, 0.322], ["Be", 0.283, 0.6153, 0.8394], ["Ti", 0.3901, 0.4742, 0.7078], ["O", 0.0945, 0.0794, 0.3831], ["O", 0.0173, 0.8956, 0.64], ["O", 0.2089, 0.7391, 0.4985], ["O", 0.7667, 0.0847, 0.7713], ["Be", 0.8236, 0.6138, 0.7853], ["Be", 0.6663, 0.9486, 0.735], ["Be", 0.9182, 0.7441, 0.6164], ["Be", 0.911, 0.7721, 0.4986], ["O", 0.9552, 0.4311, 0.3639], ["Be", 0.2622, 0.1763, 0.6697], ["O", 0.8231, 0.3277, 0.7375], ["O", 0.7086, 0.1203, 0.5619], ["O", 0.1632, 0.9738, 0.7306], ["Be", 0.5881, 0.9466, 0.4604], ["Be", 0.664, 0.598, 0.4557], ["O", 0.6347, 0.4774, 0.5893], ["Be", 0.6926, 0.3275, 0.7309], ["Be", 0.3356, 0.8832, 0.4953], ["O", 0.2426, 0.8564, 0.6461], ["Be", 0.6697, 0.2007, 0.4338], ["Be", 0.6082, 0.397, 0.5352], ["O", 0.7252, 0.55, 0.8362], ["Be", 0.9505, 0.5412, 0.6142], ["Be", 0.21, 0.0209, 0.8681], ["Be", 0.874, 0.2261, 0.7274], ["O", 0.3741, 0.9977, 0.5378], ["Be", 0.4873, 0.2599, 0.7135], ["Be", 0.8377, 0.0579, 0.6425], ["O", 0.8149, 0.7271, 0.7485], ["O", 0.8797, 0.6812, 0.264], ["Be", 0.7236, 0.6754, 0.8597], ["Be", 0.1542, 0.3697, 0.505], ["O", 0.1021, 0.1113, 0.5608], ["O", 0.9886, 0.5801, 0.4653], ["O", 0.5883, 0.3128, 0.7822], ["O", 0.9236, 0.5651, 0.7748], ["Be", 0.0674, 0.2551, 0.6932], ["Be", 0.2529, 0.3894, 0.3167], ["O", 0.636, 0.8866, 0.5086], ["O", 0.6188, 0.3172, 0.6767], ["Be", 0.6711, 0.3757, 0.6167], ["Ti", 0.7113, 0.756, 0.6905], ["O", 0.4345, 0.8863, 0.4456], ["O", 0.4211, 0.3258, 0.4101], ["O", 0.0084, 0.2858, 0.5333], ["O", 0.2075, 0.6838, 0.8728], ["O", 0.767, 0.7305, 0.6208], ["Be", 0.2036, 0.8032, 0.8447], ["Be", 0.0789, 0.155, 0.866], ["O", 0.5474, 0.5994, 0.6677], ["Be", 0.0476, 0.6689, 0.5274], ["Be", 0.6426, 0.7556, 0.5161], ["O", 0.8098, 0.9309, 0.3845], ["Be", 0.1293, 0.1001, 0.3091], ["O", 0.9918, 0.8703, 0.4496], ["O", 0.3495, 0.889, 0.3213], ["O", 0.4312, 0.5187, 0.7791], ["O", 0.3775, 0.3018, 0.7008], ["Be", 0.8696, 0.9012, 0.4445], ["Be", 0.453, 0.5204, 0.8512], ["O", 0.8632, 0.8116, 0.8565], ["O", 0.3366, 0.5399, 0.8831], ["Be", 0.5494, 0.7368, 0.8174], ["Be", 0.2435, 0.136, 0.5616], ["O", 0.616, 0.7931, 0.7578], ["O", 0.3944, 0.4904, 0.3423], ["Be", 0.1148, 0.9673, 0.4152], ["O", 0.1257, 0.8633, 0.8727], ["O", 0.1075, 0.1384, 0.6769], ["O", 0.9563, 0.7227, 0.5496], ["Be", 0.5831, 0.1292, 0.5848], ["O", 0.5463, 0.5989, 0.4228], ["O", 0.879, 0.2263, 0.2796], ["O", 0.2047, 0.4051, 0.6934], ["Be", 0.1942, 0.5288, 0.7287], ["Be", 0.0455, 0.0344, 0.6182], ["O", 0.3003, 0.8888, 0.7975], ["O", 0.096, 0.0445, 0.892], ["Be", 0.0563, 0.1717, 0.4274], ["O", 0.2845, 0.0956, 0.6208], ["Be", 0.2844, 0.9817, 0.3327], ["Be", 0.4862, 0.1551, 0.803], ["O", 0.7354, 0.9321, 0.6772], ["Be", 0.1343, 0.6565, 0.4439], ["O", 0.1961, 0.2717, 0.8347], ["Be", 0.2182, 0.6252, 0.5419], ["Ti", 0.8516, 0.2911, 0.5456], ["Be", 0.8269, 0.0766, 0.4207], ["Be", 0.4299, 0.4673, 0.4044], ["Be", 0.007, 0.889, 0.8806], ["Be", 0.3509, 0.9979, 0.6072], ["O", 0.7201, 0.9539, 0.2822], ["Be", 0.3944, 0.609, 0.5527], ["Be", 0.9498, 0.0472, 0.3556], ["O", 0.9312, 0.6328, 0.6574], ["Be", 0.8799, 0.4162, 0.7919], ["Be", 0.6917, 0.8524, 0.337], ["Ti", 0.4272, 0.303, 0.3254], ["Be", 0.6186, 0.6002, 0.602], ["Be", 0.2877, 0.0042, 0.7673], ["Be", 0.3977, 0.0928, 0.4051], ["O", 0.4285, 0.1037, 0.7346], ["Be", 0.5933, 0.4165, 0.8278], ["O", 0.925, 0.06, 0.4704], ["O", 0.9807, 0.0625, 0.289], ["O", 0.6801, 0.3205, 0.3884], ["O", 0.2524, 0.974, 0.4057], ["Be", 0.4545, 0.7701, 0.7442], ["O", 0.8, 0.3161, 0.4746], ["O", 0.2052, 0.6427, 0.3885], ["Ti", 0.2387, 0.6952, 0.6469], ["O", 0.8145, 0.3043, 0.8412], ["Be", 0.4505, 0.9194, 0.8017], ["O", 0.9522, 0.1879, 0.3827], ["O", 0.2573, 0.5177, 0.5181], ["Be", 0.1479, 0.9131, 0.6681], ["Ti", 0.3785, 0.7991, 0.3741], ["O", 0.5889, 0.6685, 0.8636], ["Ti", 0.7366, 0.5928, 0.3137], ["O", 0.4249, 0.759, 0.8148], ["O", 0.9158, 0.2009, 0.6662], ["O", 0.6667, 0.7016, 0.3203], ["O", 0.3417, 0.2058, 0.5116], ["O", 0.3451, 0.6979, 0.5865], ["O", 0.7619, 0.7475, 0.4837], ["Be", 0.0614, 0.0237, 0.7256], ["Be", 0.4464, 0.151, 0.5151], ["Be", 0.1402, 0.3513, 0.7987], ["Be", 0.8631, 0.0825, 0.2737], ["Be", 0.9809, 0.5947, 0.7117], ["O", 0.0882, 0.5946, 0.5807], ["Be", 0.3297, 0.2662, 0.8399], ["Be", 0.5708, 0.3277, 0.4312], ["O", 0.3307, 0.1256, 0.8307], ["O", 0.5555, 0.0741, 0.8272], ["O", 0.2568, 0.2567, 0.298], ["O", 0.3424, 0.6614, 0.7043], ["O", 0.1876, 0.293, 0.4568], ["O", 0.5766, 0.2512, 0.5573], ["Be", 0.9748, 0.3013, 0.3368], ["Be", 0.3042, 0.2635, 0.4618], ["O", 0.9483, 0.993, 0.7689], ["O", 0.4634, 0.3872, 0.8592], ["O", 0.0125, 0.2499, 0.7622], ["O", 0.5132, 0.9285, 0.7328], ["Ti", 0.8477, 0.4585, 0.414], ["Be", 0.9772, 0.1146, 0.5353], ["O", 0.4146, 0.1419, 0.338], ["O", 0.5387, 0.635, 0.5518], ["O", 0.5858, 0.4259, 0.2928], ["Be", 0.1118, 0.5101, 0.3553], ["O", 0.1711, 0.9859, 0.2941], ["O", 0.6901, 0.0747, 0.4282], ["H", 0.7999, 0.2358, 0.2782], ["H", 0.6393, 0.9566, 0.2725], ["H", 0.096, 0.9015, 0.281], ["H", 0.8691, 0.7346, 0.234], ["H", 0.8723, 0.0449, 0.8838], ["H", 0.1329, 0.6276, 0.8994], ["H", 0.3832, 0.5993, 0.9147], ["H", 0.8227, 0.3185, 0.8829]]}, "structure_after_r2scan": {"lattice_angstrom": [[11.424, 0.0, 0.0], [-5.712, 9.894, 0.0], [0.0, 0.0, 23.075]], "sites_fractional": [["W", 0.2343, 0.77, 0.0794], ["Se", 0.901, 0.4364, 0.0062], ["Se", 0.9007, 0.4364, 0.1514], ["W", 0.4019, 0.1027, 0.0795], ["Se", 0.0678, 0.7699, 0.0065], ["Se", 0.0674, 0.7703, 0.151], ["W", 0.2345, 0.27, 0.079], ["Se", 0.8999, 0.9355, 0.0066], ["Se", 0.9001, 0.9351, 0.1511], ["W", 0.4009, 0.6025, 0.0792], ["Se", 0.068, 0.2694, 0.0062], ["Se", 0.0678, 0.2692, 0.1516], ["W", 0.5661, 0.9348, 0.0789], ["Se", 0.2336, 0.6031, 0.0074], ["Se", 0.2336, 0.6021, 0.1516], ["W", 0.5661, 0.4347, 0.0787], ["Se", 0.2367, 0.1037, 0.0074], ["Se", 0.2344, 0.1033, 0.1515], ["W", 0.7327, 0.7695, 0.0786], ["Se", 0.4006, 0.4359, 0.0064], ["Se", 0.4006, 0.4358, 0.1518], ["W", 0.9015, 0.1029, 0.0788], ["Se", 0.5663, 0.7692, 0.0061], ["Se", 0.5669, 0.769, 0.1516], ["W", 0.7341, 0.2704, 0.0787], ["Se", 0.4001, 0.9358, 0.0065], ["Se", 0.4009, 0.9357, 0.152], ["W", 0.9007, 0.6028, 0.0786], ["Se", 0.5669, 0.2688, 0.0062], ["Se", 0.5679, 0.2697, 0.1517], ["W", 0.0676, 0.9367, 0.0788], ["Se", 0.733, 0.6024, 0.0063], ["Se", 0.7322, 0.6022, 0.1503], ["W", 0.0668, 0.4352, 0.0791], ["Se", 0.7338, 0.1024, 0.0066], ["Se", 0.7335, 0.1027, 0.1504], ["Be", 0.8991, 0.0747, 0.7856], ["O", 0.7816, 0.5721, 0.3914], ["Be", 0.6957, 0.1239, 0.8156], ["O", 0.1524, 0.4741, 0.7909], ["O", 0.6502, 0.4323, 0.4755], ["O", 0.5201, 0.7699, 0.3571], ["Be", 0.8515, 0.8239, 0.7891], ["O", 0.8351, 0.3766, 0.6004], ["Be", 0.5288, 0.6345, 0.3618], ["O", 0.505, 0.1467, 0.4489], ["O", 0.8592, 0.9965, 0.5829], ["O", 0.4935, 0.0349, 0.634], ["O", 0.9138, 0.0911, 0.8568], ["O", 0.0652, 0.5399, 0.6886], ["Be", 0.4767, 0.0131, 0.6978], ["Be", 0.7265, 0.9635, 0.5479], ["O", 0.1317, 0.4009, 0.3266], ["Be", 0.254, 0.5919, 0.8346], ["Ti", 0.3679, 0.4452, 0.704], ["O", 0.0924, 0.0656, 0.3827], ["O", 0.0012, 0.8746, 0.6474], ["O", 0.2034, 0.7224, 0.4992], ["O", 0.7503, 0.0572, 0.7695], ["Be", 0.7999, 0.5875, 0.7905], ["Be", 0.6471, 0.9249, 0.733], ["Be", 0.9026, 0.7217, 0.6185], ["Be", 0.9156, 0.7629, 0.5], ["O", 0.9489, 0.4185, 0.3691], ["Be", 0.2302, 0.1344, 0.6745], ["O", 0.8008, 0.2989, 0.7411], ["O", 0.7037, 0.0877, 0.5626], ["O", 0.1775, 0.9989, 0.7203], ["Be", 0.5835, 0.9234, 0.4577], ["Be", 0.6877, 0.5805, 0.4475], ["O", 0.6479, 0.469, 0.5892], ["Be", 0.6758, 0.3141, 0.7403], ["Be", 0.3326, 0.8633, 0.4949], ["O", 0.2361, 0.838, 0.6449], ["Be", 0.6647, 0.1797, 0.4331], ["Be", 0.6233, 0.3759, 0.5393], ["O", 0.7123, 0.5389, 0.8452], ["Be", 0.963, 0.5069, 0.6259], ["Be", 0.1916, 0.0028, 0.8611], ["Be", 0.8525, 0.1997, 0.7268], ["O", 0.3715, 0.9764, 0.5373], ["Be", 0.4747, 0.2446, 0.6971], ["Be", 0.8145, 0.0353, 0.641], ["O", 0.787, 0.6945, 0.7501], ["O", 0.8923, 0.6556, 0.2766], ["Be", 0.7026, 0.6633, 0.8629], ["Be", 0.1494, 0.3509, 0.5061], ["O", 0.088, 0.072, 0.5554], ["O", 0.9785, 0.5714, 0.4685], ["O", 0.5942, 0.3007, 0.7974], ["O", 0.8974, 0.5349, 0.7773], ["Be", 0.0447, 0.2286, 0.6882], ["Be", 0.2525, 0.3833, 0.3219], ["O", 0.6329, 0.8582, 0.5034], ["O", 0.6249, 0.3394, 0.6843], ["Be", 0.7241, 0.4314, 0.6345], ["Ti", 0.6869, 0.73, 0.6909], ["O", 0.4295, 0.8682, 0.4447], ["O", 0.4244, 0.3164, 0.414], ["O", 0.0046, 0.262, 0.5354], ["O", 0.1771, 0.6653, 0.8633], ["O", 0.7547, 0.7122, 0.623], ["Be", 0.1816, 0.7879, 0.8325], ["Be", 0.0651, 0.1349, 0.8663], ["O", 0.5268, 0.5756, 0.6649], ["Be", 0.0385, 0.6526, 0.5314], ["Be", 0.6269, 0.7163, 0.5033], ["O", 0.8089, 0.9158, 0.3831], ["Be", 0.1292, 0.0932, 0.3079], ["O", 0.9937, 0.8566, 0.449], ["O", 0.3524, 0.8817, 0.3187], ["O", 0.4043, 0.4857, 0.776], ["O", 0.3575, 0.276, 0.6917], ["Be", 0.867, 0.8821, 0.4435], ["Be", 0.429, 0.4994, 0.8501], ["O", 0.8397, 0.8031, 0.8564], ["O", 0.3087, 0.5195, 0.8791], ["Be", 0.5268, 0.7199, 0.8175], ["Be", 0.2303, 0.1033, 0.5597], ["O", 0.5929, 0.769, 0.757], ["O", 0.3949, 0.4806, 0.3488], ["Be", 0.114, 0.9531, 0.4135], ["O", 0.0982, 0.8453, 0.8566], ["O", 0.078, 0.1136, 0.668], ["O", 0.9598, 0.72, 0.5541], ["Be", 0.5842, 0.1128, 0.5841], ["O", 0.5561, 0.5929, 0.4274], ["O", 0.8788, 0.2206, 0.2823], ["O", 0.1831, 0.3826, 0.6884], ["Be", 0.1661, 0.4994, 0.724], ["Be", 0.0056, 0.0031, 0.6114], ["O", 0.2867, 0.8807, 0.7891], ["O", 0.0867, 0.0274, 0.8937], ["Be", 0.054, 0.156, 0.4275], ["O", 0.2649, 0.0603, 0.6194], ["Be", 0.2832, 0.9714, 0.3295], ["Be", 0.4853, 0.1463, 0.8046], ["O", 0.7114, 0.9068, 0.6743], ["Be", 0.1238, 0.6481, 0.4444], ["O", 0.1786, 0.2515, 0.8331], ["Be", 0.2136, 0.61, 0.5407], ["Ti", 0.8449, 0.2632, 0.5487], ["Be", 0.823, 0.0588, 0.4201], ["Be", 0.437, 0.4598, 0.4102], ["Be", 0.9882, 0.8751, 0.8766], ["Be", 0.3493, 0.979, 0.6051], ["O", 0.7177, 0.9468, 0.2825], ["Be", 0.3894, 0.5917, 0.5524], ["Be", 0.9484, 0.0344, 0.3548], ["O", 0.8828, 0.5782, 0.6566], ["Be", 0.8618, 0.3861, 0.7958], ["Be", 0.6893, 0.8417, 0.3358], ["Ti", 0.4246, 0.295, 0.3284], ["Be", 0.6113, 0.5811, 0.5988], ["Be", 0.287, 0.0096, 0.7637], ["Be", 0.3939, 0.0747, 0.4033], ["O", 0.4376, 0.1069, 0.7326], ["Be", 0.5828, 0.4005, 0.8382], ["O", 0.9168, 0.0403, 0.4701], ["O", 0.9801, 0.0567, 0.2887], ["O", 0.6773, 0.302, 0.3888], ["O", 0.2489, 0.9556, 0.4024], ["Be", 0.4327, 0.749, 0.7429], ["O", 0.7997, 0.2941, 0.4761], ["O", 0.1948, 0.637, 0.3887], ["Ti", 0.2305, 0.6782, 0.6443], ["O", 0.8087, 0.273, 0.8445], ["Be", 0.4331, 0.903, 0.7987], ["O", 0.9497, 0.1742, 0.3841], ["O", 0.2503, 0.5, 0.5191], ["Be", 0.1577, 0.9203, 0.6576], ["Ti", 0.3724, 0.7868, 0.3723], ["O", 0.5636, 0.6491, 0.8627], ["Ti", 0.7335, 0.5806, 0.3173], ["O", 0.4009, 0.7393, 0.8124], ["O", 0.8897, 0.1795, 0.6633], ["O", 0.6631, 0.6896, 0.3205], ["O", 0.334, 0.18, 0.5118], ["O", 0.3421, 0.6845, 0.5859], ["O", 0.7671, 0.7295, 0.4826], ["Be", 0.0292, 0.9805, 0.7102], ["Be", 0.4442, 0.1305, 0.5139], ["Be", 0.1185, 0.3254, 0.7961], ["Be", 0.8613, 0.0764, 0.2746], ["Be", 0.947, 0.5597, 0.7137], ["O", 0.0848, 0.5796, 0.5815], ["Be", 0.3151, 0.2503, 0.8384], ["Be", 0.5683, 0.3083, 0.433], ["O", 0.3175, 0.1109, 0.8266], ["O", 0.5414, 0.0507, 0.8263], ["O", 0.2555, 0.2514, 0.3008], ["O", 0.3163, 0.6389, 0.7043], ["O", 0.1842, 0.2746, 0.4586], ["O", 0.575, 0.225, 0.5521], ["Be", 0.9724, 0.2914, 0.34], ["Be", 0.3026, 0.247, 0.4639], ["O", 0.9286, 0.96, 0.7605], ["O", 0.4445, 0.3707, 0.862], ["O", 0.995, 0.2219, 0.7581], ["O", 0.4959, 0.9078, 0.7306], ["Ti", 0.8367, 0.4378, 0.4206], ["Be", 0.974, 0.0951, 0.5329], ["O", 0.411, 0.1327, 0.3382], ["O", 0.5301, 0.6102, 0.5487], ["O", 0.5845, 0.4165, 0.296], ["Be", 0.1042, 0.5011, 0.358], ["O", 0.1723, 0.9803, 0.291], ["O", 0.6853, 0.0548, 0.4274], ["H", 0.8017, 0.2329, 0.2796], ["H", 0.638, 0.9508, 0.2725], ["H", 0.0969, 0.8971, 0.2772], ["H", 0.8992, 0.6821, 0.2365], ["H", 0.859, 0.0051, 0.8757], ["H", 0.0958, 0.6107, 0.8848], ["H", 0.3513, 0.5795, 0.9113], ["H", 0.8166, 0.2853, 0.8858]]}, "definitions": "The barrier for holes is the channel's valence edge less the insulator's, and that for electrons is the insulator's conduction edge less the channel's. By our own rule, the glass's valence edge passes over one filled level for every 20 anions, which in oxides usually puts it 0.2 to 0.7 eV under the highest, and with nitrogen can put it further. Its conduction edge passes over up to as many empty levels that are spread over fewer than ten atoms.", "run_times": ["r²SCAN and HSE06 on the channel in our DFT code, 2 runs (3 to 12 atoms): 24 to 45 s each on 16 vCPUs (AMD EPYC, Intel Xeon).", "melt, quench and vibrations of the glass with PET-MAD, 6 runs (143 atoms): 4,485 to 5,767 s each on 4 vCPUs (AMD EPYC).", "r²SCAN relaxation of the glass in our DFT code, 6 runs (143 atoms): 129 to 551 s each on 16 vCPUs (AMD EPYC, Intel Xeon).", "levels of the glass in our DFT code, once with HSE06 and twice with dielectric-dependent PBE0, 6 runs (143 atoms): 207 to 788 s each on 16 vCPUs (AMD EPYC, Intel Xeon).", "melt and quench of the film with PET-MAD, 16 runs (180 atoms): 1,360 to 6,644 s each on 4 vCPUs (AMD EPYC, Intel Xeon).", "relaxation of the sheet on the film with PET-MAD and D3, 16 runs (216 atoms): 603 to 1,295 s each on 4 vCPUs (AMD EPYC).", "r²SCAN+rVV10 relaxation of the stack in our DFT code, 16 runs (216 atoms): 62 to 134 s each on 16 vCPUs (AMD EPYC, Intel Xeon)."]}